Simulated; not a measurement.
{"formula": "Zr2Al3Si2", "space_group": "C2/m", "property": "Bader charges", "method": {"name": "r²SCAN, with Bader's analysis of the density", "program": "our DFT code", "known_error": "In our tests on over 100 crystals, our DFT code's and VASP's mean charges of an element differed by 0.01 e in the median, and by about 0.3 e at most, in perchlorates, where our DFT code's match a calculation with all the electrons."}, "notes": ["Sites are numbered by element in the order of the structure's list, and are given only where an element's atoms differ by 0.05 e or more.", "A Bader charge is not an oxidation state: in a salt it's usually smaller, and in an alloy it also counts how the atoms share the space.", "Our own script averages the atoms' charges, and gives any maximum of the density on a bond between two like atoms of a non-metal or metalloid to those atoms.", "Electrons between the atoms, as in an electride, count as an atom's unless the density has a maximum there."], "values": {"mean_charges_e": {"Zr": 1.25, "Al": 0.51, "Si": -2.02}, "charges_of_unlike_sites_e": {"Al1": 0.47, "Al2": 0.54}, "mean_basin_volumes_Å3": {"Zr": 15.2, "Al": 13.4, "Si": 23.1}}, "structure": {"cell": {"a": 9.614, "b": 3.885, "c": 6.328, "beta": 98.56}, "sites": [["Zr", "4i", 0.3816, 0, 0.6798], ["Al", "2a", 0, 0, 0], ["Al", "4i", 0.3041, 0, 0.1343], ["Si", "4i", 0.0972, 0, 0.6355]], "relaxed_in": "r²SCAN", "starting_structure": "a calculated one from the Alexandria database"}, "ground_state": {"method": "r²SCAN", "program": "our DFT code", "energy_above_hull_meV_per_atom": 43, "magnetic_order": "none"}, "run_times": {"this_property": ["Our DFT code, r²SCAN single point with Bader charges (7 atoms, 784 k-points): 8 s on 16 vCPUs (AMD EPYC)."]}}